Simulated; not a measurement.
{"formula": "Sr2ZnUS5", "space_group": "Cmc2_1", "property": "orbital make-up of the electronic states", "method": {"name": "r²SCAN, with Löwdin's projections of the states", "program": "our DFT code", "known_error": "In our tests on 61 crystals, our DFT code and VASP agreed within 0.05 eV on a centre and 1 point on a share nine times in ten, but another choice of orbitals often changes a share by 10 to 60% of itself, and typically moves a centre by 0.1 eV, or by 0.3 for an early metal's d and 0.7 for a metal's p."}, "notes": ["Our DFT code projects the states on free atoms' orbitals, made orthogonal by Löwdin's method, and our own script averages over energy, so counts and shares are approximate.", "A shell's centre is the mean energy of the middle 80% of its filled states, over all its element's atoms, and its marks are the means around their 10% and 90% points. Its count includes its share of the bonds, so a formally empty shell has one too.", "In our tests against measurement (in arXiv:1505.05245 and arXiv:2007.11150), r²SCAN put the d states of Zn and Cd 1.6 to 3.2 eV too high.", "In reality the 5f states of U are much changed by spin–orbit coupling and by correlation, which are left out, so their figures are only a rough guide.", "The shares of the highest filled and the lowest empty state are means over any states that are degenerate with them. Those within 0.3 eV can differ, since a flatter band nearby can outweigh that state.", "The rest of the states lies in shells that aren't named, such as most elements' outer s, or in no orbital, as between the atoms. Most metals' empty p shells aren't projected on, so their neighbours' counts and shares take in part of that weight.", "The empty d shell of Sr is projected on for the shares, and not for the counts.", "The d shells of Sr and U are wide enough to take in part of the neighbours' states, so their weight in the filled states can be too high.", "The remaining notes are on the crystal's structure and ground state.", "A partly filled 5f shell has several states in r²SCAN, and a calculation can end in one that is up to 0.1 eV per atom above the lowest, with another gap and another ranking of the magnetic orders.", "The ground state's moments on uranium are the spins alone, without the orbital moments that spin–orbit coupling brings. The real moments on uranium, and their order, may be quite different, or they may vanish.", "r²SCAN puts the filled 5f levels of uranium too high and the empty ones too low, so the real gap may be much wider than r²SCAN's.", "r²SCAN can choose the wrong magnetic order, or give one to a crystal that really has none."], "caution": "The crystal's structure or ground state is in some doubt; see the notes after the results.", "values": {"filled_shells": {"Zn 3d": {"electrons_per_atom": 10.0, "centre_eV": -7.4, "lower_mark_eV": -7.6, "upper_mark_eV": -6.9}, "U 6d": {"electrons_per_atom": 2.4, "centre_eV": null, "lower_mark_eV": null, "upper_mark_eV": -2.7}, "U 5f": {"electrons_per_atom": 2.9, "centre_eV": -1.2, "lower_mark_eV": -3.1, "upper_mark_eV": -0.3}, "S 3p": {"electrons_per_atom": 5.0, "centre_eV": -3.11, "lower_mark_eV": -4.8, "upper_mark_eV": -2.0}}, "shares_within_0.3_eV_of_the_valence_band_top_percent": {"U 5f": 81, "S 3p": 12, "U 6d": 4, "Sr 4d": 1, "the rest": 2}, "shares_within_0.3_eV_of_the_conduction_band_bottom_percent": {"U 5f": 82, "S 3p": 11, "Sr 4d": 3, "U 6d": 1, "the rest": 3}, "shares_of_the_highest_filled_state_percent": {"U 5f": 82, "S 3p": 16, "Sr 4d": 1, "the rest": 1}, "shares_of_the_lowest_empty_state_percent": {"U 5f": 79, "S 3p": 13, "Sr 4d": 3, "the rest": 4}}, "structure": {"cell": {"a": 4.042, "b": 17.347, "c": 12.416}, "sites": [["Sr", "4a", 0, 0.108, 0], ["Sr", "4a", 0, 0.1222, 0.3624], ["Zn", "4a", 0, 0.4459, 0.2488], ["U", "4a", 0, 0.2042, 0.664], ["S", "4a", 0, 0.0489, 0.6489], ["S", "4a", 0, 0.2911, 0.0173], ["S", "4a", 0, 0.3094, 0.3131], ["S", "4a", 0, 0.356, 0.6776], ["S", "4a", 0, 0.4976, 0.9119]], "relaxed_in": "r²SCAN", "starting_structure": "a calculated one from the Alexandria database"}, "ground_state": {"method": "r²SCAN", "program": "our DFT code", "energy_above_hull_meV_per_atom": 28, "magnetic_order": "antiferromagnetic", "kind_of_order_is_decided_in_this_method": false}, "notes_on_the_results": {"notes": ["Part of U 6d lies far down, among the s bands, which pull its lower mark down to −13.2 eV, and can pull its centre too, which comes out at −5.41 eV, so neither is given as a value.", "Energies are from the valence-band top, and states are counted down to −12 eV, or −17 for Zn 3d, U 6d and S 3p. A shell may have gaps between its marks, so its centre is a mean and needn't be a level. Weight in a distant band can pull a mark far out, and the centre too.", "The remaining notes are on the crystal's structure and ground state.", "The magnetic order is undecided, since the lowest states are too close to rank with confidence."]}, "run_times": {"this_property": ["Our DFT code, r²SCAN single point with density of states, 2 runs (36 atoms, 63 k-points, 280-point k-mesh for the density of states, spin-polarised): 26 to 29 min each on 16 vCPUs (Intel Xeon).", "Of these, the runs added for the analysis of the shells (methods run: r²SCAN) used 6.9 vCPU-hours.", "Of these, the runs added for the analysis of the band edges (methods run: r²SCAN) used 7.7 vCPU-hours.", "A calculation may also rest on runs that weren't added for it."]}}